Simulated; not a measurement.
{"formula": "Fr3NpCl6", "space_group": "C2/m", "property": "effective masses", "method": {"name": "r²SCAN+rVV10 without spin–orbit coupling or phonons, as the bare bands' conductivity masses, averaged over each edge's carriers at 300 K", "program": "The DFT code and BoltzTraP2 26.3.1"}, "notes": ["A carrier's mass is the harmonic mean over directions.", "The distance to the next band is the least at one k-point, among the states within 0.1 eV of the edge.", "A density-of-states mass is that of one band with both spins which would hold as many carriers.", "The moments are held in their order, which a real crystal may have lost at 300 K. Another order, even of nearly the same energy, can halve or double a heavy mass.", "Values are capped at 50 mₑ. A heavier mass is only rough, and the interpolation's noise can make it far too light.", "In reality an actinide's 5f bands are much changed by spin–orbit coupling and by correlation, which are left out, so the figures for any edge that is made of them are only a rough guide.", "Coordinates of k are in the reciprocal axes of the conventional cell.", "The remaining notes are on the crystal's structure and ground state.", "Nearly all the compounds of Fr from which the hull is built are copies of like elements' compounds, so a missing competing phase is likelier than usual.", "A partly filled 5f shell has several states in r²SCAN, and a calculation can end in one that is up to 0.1 eV per atom above the lowest, with another gap and another ranking of the magnetic orders.", "The ground state's moments on neptunium are the spins alone, without the orbital moments that spin–orbit coupling brings. The real moments on neptunium, and their order, may be quite different, or they may vanish.", "r²SCAN puts the filled 5f levels of neptunium too high and the empty ones too low, so the real gap may be much wider than r²SCAN's, as it was by 1.5 to 2 eV in our tests of three dioxides.", "r²SCAN+rVV10 can choose the wrong magnetic order, or give one to a crystal that really has none."], "caution": "Some of these results are doubtful; see the notes after them.", "values": {"electron_mass_mₑ": "over 50", "electron_masses_by_direction_mₑ": {"along b": "over 50", "at 9° from c": "over 50", "at 9° from the normal to the bc plane": "over 50"}, "electron_density_of_states_mass_mₑ": 15, "effective_density_of_conduction_states_at_300_K_per_cm3": 1.4e+21, "conduction_bottom_at": "zone-boundary point k = (1, 0, −0.5)", "distance_to_the_next_conduction_band_of_its_spin_eV": 0.13, "distance_to_the_conduction_bottom_of_the_other_spin_eV": 0.35, "hole_mass_mₑ": "over 50", "hole_masses_by_direction_mₑ": {"at 4° from c": "over 50", "along b": "over 50", "at 4° from the normal to the bc plane": "over 50"}, "hole_density_of_states_mass_mₑ": 13, "effective_density_of_valence_states_at_300_K_per_cm3": 1.2e+21, "valence_top_at": "Γ", "distance_to_the_next_valence_band_of_its_spin_eV": 0.13, "distance_to_the_valence_top_of_the_other_spin_eV": "over 3"}, "structure": {"cell": {"a": 13.301, "b": 7.775, "c": 8.747, "beta": 119.16}, "sites": [["Fr", "2a", 0, 0, 0], ["Fr", "4i", 0.2274, 0, 0.7331], ["Np", "2d", 0, 0.5, 0.5], ["Cl", "4i", 0.2962, 0, 0.1869], ["Cl", "8j", 0.0757, 0.2546, 0.3566]], "relaxed_in": "r²SCAN+rVV10", "starting_structure": "a guess, made by putting other elements into another crystal's structure, with its cell estimated from like compounds, by learned potentials and a fit to DFT's volumes"}, "ground_state": {"method": "r²SCAN+rVV10", "program": "dft", "energy_above_hull_meV_per_atom": 20, "magnetic_order": "ferromagnetic", "kind_of_order_is_decided_in_this_method": false}, "notes_on_the_results": {"notes": ["Electrons, whose edge lies at the zone-boundary point k = (1, 0, −0.5): 200 mₑ along b, 380 at 9° from c and 660 at 9° from the normal to the bc plane, with a harmonic mean of 320. Their density-of-states mass, that of one band with both spins which would hold as many carriers as all their valleys do, is 14.7 mₑ. At the edge's own wavevector, the next band of its spin lies 0.19 eV higher. Among the states within 0.1 eV of the edge, that vertical distance falls to about 0.13 eV. The other spin's edge lies about 0.35 eV higher.", "Holes, whose edge lies at Γ: 71 mₑ at 4° from c, 100 along b and 620 at 4° from the normal to the bc plane, with a harmonic mean of 120. Their density-of-states mass, that of one band with both spins which would hold as many carriers as all their valleys do, is 12.9 mₑ. At the edge's own wavevector, the next band of its spin lies 0.16 eV lower. Among the states within 0.1 eV of the edge, that vertical distance falls to about 0.13 eV. The other spin's edge lies about 3.01 eV lower.", "HSE06 puts the conduction bottom at Γ, so the electrons' masses may differ from these.", "The gap of these bands, 1.86 eV, is well under HSE06's, 3.37, so their edges may be other states than the real ones, or have other shapes.", "The remaining notes are on the crystal's structure and ground state.", "The magnetic order is undecided, since the lowest states are too close to rank with confidence. The spins lie 7.7 Å or more apart and hardly couple, so they would be paramagnetic at all but the lowest temperatures."], "on_the_method": {"known_error": "We have no test on magnets or on bands as narrow as its electrons' and holes', whose masses depend strongly on the functional, and whose real carriers often hop as small polarons."}}, "run_times": {"this_property": ["r²SCAN+rVV10 single point with band energies, 5 runs (10 atoms, 128 k-points, spin-polarised): from 1.7 min (bands at 5 k-points) to 5.5 min (bands at 320 k-points) on 16 vCPUs (Intel Xeon), summing to 16 min.", "BoltzTraP2, band interpolation and Boltzmann transport (10 atoms, 9 bands, 93 irreducible k-points): 5 s on 4 vCPUs (AMD EPYC).", "Together these used 4.3 vCPU-hours."]}}